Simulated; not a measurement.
{"formula": "Bi6Ti3WO18", "space_group": "P1", "property": "relaxed structure and formation energy", "method": {"name": "r²SCAN", "program": "dft", "known_error": "On oxides and halides in our tests, it missed measured formation enthalpies by 0.07 eV per atom and volumes by 1% on average. Its competing phases and elements may have used one too. Put on one zero, their energies agreed within 0.13 meV per atom in nine of ten, but about one magnetic run in fifty ended in another state."}, "notes": ["A learned potential took the relaxation's first steps, and DFT finished it. No distortion of lower symmetry was looked for, except any that an order of spins or orbitals brings, so the crystal may be unstable against one.", "The values with spin–orbit coupling rest on a further run, with no atom moved. All the others leave it out. In our tests on four compounds of Pb, formation energies lay 0.12 eV per atom below measured enthalpies on average without the coupling, and 0.03 below with it.", "The hull is built from a list of measured and predicted phases of these elements, in the same method. Most of those were relaxed by a learned potential and then loosely by DFT, which in a few left the potential's cell as it was.", "In our tests the cohesive energies of 22 transition metals missed by 0.4 eV per atom on average, and a compound carries its elements' errors in proportion.", "Without spin–orbit coupling, which lowers free atoms of Tl, Pb, Bi and Po, the cohesive energy is too high.", "A label such as Bi1 counts that element's sites, in the structure's order.", "Our list of phases has no other structure of this formula, so none was compared.", "The relaxed crystal is itself among the listed phases, one from the Materials Project."], "structure": {"cell": {"a": 5.373, "b": 5.421, "c": 12.895, "alpha": 89.83, "beta": 78.21, "gamma": 90}, "sites": [["Bi", "1a", 0, 0, 0], ["Bi", "1a", 0.0567, 0.4991, 0.7978], ["Bi", "1a", 0.3122, 0.501, 0.387], ["Bi", "1a", 0.4601, 0.4882, 1.0023], ["Bi", "1a", 0.5986, -0.0168, 0.7968], ["Bi", "1a", 0.7931, 0.9954, 0.3849], ["Ti", "1a", 0.3756, 0.0513, 0.2213], ["Ti", "1a", 0.705, 0.5384, 0.5743], ["Ti", "1a", 0.8837, 0.5477, 0.222], ["W", "1a", 0.2075, 0.0495, 0.575], ["O", "1a", 0.0083, 0.8006, 0.5386], ["O", "1a", 0.0698, 0.0593, 0.7163], ["O", "1a", 0.0792, 0.287, 0.267], ["O", "1a", 0.1332, 0.7889, 0.2675], ["O", "1a", 0.2731, 0.2633, 0.9012], ["O", "1a", 0.2907, 0.7648, 0.9002], ["O", "1a", 0.3545, 0.0924, 0.4117], ["O", "1a", 0.3978, 0.0603, 0.0836], ["O", "1a", 0.4063, 0.3552, 0.5812], ["O", "1a", 0.4865, 0.8639, 0.5806], ["O", "1a", 0.5734, 0.3615, 0.239], ["O", "1a", 0.6662, 0.8619, 0.2383], ["O", "1a", 0.699, 0.5808, 0.7154], ["O", "1a", 0.7143, 0.5926, 0.411], ["O", "1a", 0.7762, 0.2651, 0.8999], ["O", "1a", 0.7934, 0.7679, 0.9001], ["O", "1a", 0.946, 0.2905, 0.5419], ["O", "1a", 0.9983, 0.5491, 0.0844]], "relaxed_in": "r²SCAN", "before_relaxation": {"source": "a calculated one from the Materials Project", "space_group": "P1", "cell": {"a": 5.408, "b": 5.454, "c": 13.067, "alpha": 89.59, "beta": 78.21, "gamma": 89.93}, "sites": [["Bi", "1a", 0, 0, 0], ["Bi", "1a", 0.0501, 0.5084, 0.7958], ["Bi", "1a", 0.3014, 0.5002, 0.3818], ["Bi", "1a", 0.4533, 0.4976, 0.9996], ["Bi", "1a", 0.5958, 0.0032, 0.7975], ["Bi", "1a", 0.7862, 0.9877, 0.3813], ["Ti", "1a", 0.368, 0.0475, 0.217], ["Ti", "1a", 0.6945, 0.5387, 0.5738], ["Ti", "1a", 0.8725, 0.5424, 0.22], ["W", "1a", 0.1983, 0.0491, 0.5687], ["O", "1a", 0.0012, 0.7843, 0.5338], ["O", "1a", 0.0609, 0.0512, 0.7128], ["O", "1a", 0.0674, 0.2794, 0.2622], ["O", "1a", 0.1277, 0.7826, 0.2655], ["O", "1a", 0.2732, 0.2661, 0.8963], ["O", "1a", 0.2845, 0.7677, 0.8964], ["O", "1a", 0.3467, 0.0842, 0.4079], ["O", "1a", 0.3809, 0.0521, 0.0799], ["O", "1a", 0.3936, 0.3541, 0.5769], ["O", "1a", 0.4837, 0.8574, 0.5764], ["O", "1a", 0.5612, 0.3616, 0.2311], ["O", "1a", 0.6627, 0.8645, 0.2308], ["O", "1a", 0.6923, 0.5603, 0.7124], ["O", "1a", 0.7038, 0.5837, 0.4018], ["O", "1a", 0.7731, 0.2658, 0.8993], ["O", "1a", 0.7823, 0.7675, 0.9004], ["O", "1a", 0.9298, 0.2777, 0.5367], ["O", "1a", 0.9981, 0.5552, 0.0824]]}}, "values": {"formation_energy_eV_per_atom": -2.147, "energy_above_hull_meV_per_atom": 0, "cohesive_energy_eV_per_atom": 5.25, "band_gap_eV": 2.72, "gap_is_direct": false, "least_direct_gap_eV": 2.81, "density_g_per_cm3": 8.44, "volume_Å3_per_atom": 13.13, "magnetic_order": "none", "formation_energy_with_spin_orbit_eV_per_atom": -2.041, "band_gap_with_spin_orbit_eV": 2.69, "least_direct_gap_with_spin_orbit_eV": 2.75, "dimensions_of_bonding": 3, "is_polar": true, "nearest_neighbours_Å": {"Ti–O": 1.76, "W–O": 1.82, "Bi–O": 2.18}, "neighbours": {"Bi1, Bi2, Bi4 and Bi5": "6 O at 2.18 to 2.67 Å [more O from 3.04 Å]", "Bi3 and Bi6": "8 O at 2.24 to 2.83 Å [more O from 3.10 Å]", "Ti1 and Ti3": "6 O (5 at 1.76 to 2.05 and 1 at 2.43 to 2.45 Å) [TiO₆ octahedron, uneven bonds, angles 74 to 104°]", "Ti2": "6 O (3 at 1.83 to 1.87 and 3 at 2.11 to 2.14 Å) [TiO₆ octahedron, uneven bonds, angles 80 to 101°]", "W": "6 O at 1.82 to 2.10 Å [WO₆ octahedron, uneven bonds, angles 82 to 98°]", "O1": "1 W at 1.84 Å, 1 Ti at 2.14 Å (W–O–Ti 153°) and 2 Bi at 2.70 and 2.80 Å", "O2": "1 W at 1.82 Å and 2 Bi at 2.57 and 2.60 Å", "O3 and O4": "2 Ti at 1.92 to 2.04 Å (145° apart) and 2 Bi at 2.40 to 2.51 Å", "O5, O6, O15 and O16": "4 Bi at 2.18 to 2.50 Å", "O7": "1 W at 2.10 Å, 2 Bi at 2.25 and 2.37 Å and 1 Ti at 2.45 Å", "O8, O13 and O18": "1 Ti at 1.76 to 1.83 Å and 2 Bi at 2.42 to 2.67 Å", "O9": "1 Ti at 1.87 Å, 1 W at 1.98 Å (Ti–O–W 155°) and 1 Bi at 2.77 Å", "O10": "1 W at 1.82 Å, 1 Ti at 2.11 Å (W–O–Ti 156°) and 1 Bi at 2.81 Å", "O11 and O12": "2 Ti at 1.92 to 2.05 Å (152 to 153° apart) and 1 Bi at 2.26 Å", "O14": "2 Ti at 2.12 and 2.43 Å and 2 Bi at 2.24 and 2.30 Å", "O17": "1 Ti at 1.85 Å, 1 W at 2.03 Å (Ti–O–W 154°) and 2 Bi at 2.75 and 2.83 Å"}, "shortest_distances_of_other_pairs_Å": {"Bi–Ti": 3.19, "Bi–W": 3.4, "Bi–Bi": 3.6, "Ti–W": 3.76, "Ti–Ti": 3.77}, "lowest_mixture_of_other_formulas": [{"formula": "Bi4Ti3O12", "space_group": "Aea2", "share_of_atoms": 0.679, "formation_energy_eV_per_atom": -2.29, "structure_is_from": "the Materials Project"}, {"formula": "Bi2WO6", "space_group": "Pca2_1", "share_of_atoms": 0.321, "formation_energy_eV_per_atom": -1.844, "structure_is_from": "the Materials Project"}], "energy_above_that_mixture_meV_per_atom": 0}, "notes_on_the_results": {"notes": ["Through its 6 to 8 O, each Bi shares faces with 0 to 2 Ti and 0 to 1 W, edges with 2 to 6 Bi, 0 to 4 Ti and 0 to 2 W, and corners with 2 Bi, 1 to 2 Ti and 0 to 1 W. Through its 6 O, Ti1 shares a face with 1 Bi, edges with 2 Bi, and corners with 3 Bi, 4 Ti (Ti–O–Ti 145 to 153°) and 1 W. Through its 6 O, Ti2 shares a face with 1 Bi, edges with 2 Bi, and corners with 3 Bi, 1 Ti (Ti–O–Ti 156°) and 4 W. Through its 6 O, Ti3 shares a face with 1 Bi, edges with 2 Bi, and corners with 3 Bi and 5 Ti (Ti–O–Ti 145 to 156°). Through its 6 O, W shares a face with 1 Bi, edges with 2 Bi, and corners with 3 Bi and 5 Ti.", "The formation energy is relative to rhombohedral Bi, ω-Ti (lower in r²SCAN than its usual form), bcc W and O₂ molecules.", "No moments survive from a start with parallel spins.", "The band gap is indirect, from a point near k = (0.23, 0.06, 0.13) to the zone-boundary point k = (0, 0, 0.5). The least direct gap lies at a point near k = (0.11, 0.01, 0.12). Here k is in the reciprocal axes of the conventional cell.", "Without spin–orbit coupling, a wide gap in r²SCAN of an oxide of Bi is typically within about 10% of the measured edge of absorption."]}, "run_times": {"relaxation_and_ground_state": ["The learned potential PET-MAD, first guess at the structure, which DFT may not use (28 atoms): 17 s on 4 vCPUs (Intel Xeon).", "r²SCAN single point (28 atoms, 30 k-points, spin-polarised): 56 s on 4 vCPUs (AMD EPYC).", "r²SCAN single point, 2 runs (28 atoms): 6 s (24 k-points) and 43 s (112 k-points) on 16 vCPUs.", "r²SCAN relaxation (28 atoms, 30 k-points, 10 steps): 31 s on 16 vCPUs (AMD EPYC).", "r²SCAN single point with band energies, 2 runs (28 atoms, 30 k-points): 23 s (bands at 30 k-points) and 72 s (bands at 107 k-points) on 16 vCPUs (Intel Xeon).", "r²SCAN single point with band energies (28 atoms, 30 k-points, bands at 29 k-points): 3.1 min on 4 vCPUs (AMD EPYC 7R43).", "r²SCAN+SOC single point with band energies (28 atoms, 24 k-points, bands at 15 k-points): 57 s on 16 vCPUs (Intel Xeon).", "Together these used 79 vCPU-minutes."]}}